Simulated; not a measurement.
{"formula": "BaMgF4", "space_group": "Cmc2_1", "property": "point defect", "of": {"defect": "interstitial Mg"}, "method": {"name": "DD-RSH-CAM supercell at one k-point, with the atoms held where r²SCAN left them after a search in PBEsol, and corrected for its size", "program": "VASP 6.6.1, with our DFT code for the band gap and the permittivities, and pydefect 0.10.1 for the correction", "known_error": "This sort of defect wasn't checked systematically, but donors' levels deeper than 0.1 eV were 0.4 eV from measured ones on average, and anion vacancies' 0.2 eV."}, "notes": ["Charges from +2 to 0 were calculated, in a supercell of 48 atoms whose images lie 9.5 Å apart. There, at one mean-value k-point, away from Γ, VASP relaxed seven defect structures with PBEsol, and then, with r²SCAN, the best at each charge that the defect held. A relaxation stops, often at its first step in the second functional, once it is predicted to gain under 4 meV more in the first or 8 meV in the second, and that gain is counted. One that runs out of steps may have up to 50 meV left. The size correction (after Kumagai and Oba) uses a static permittivity of 8.0 to 15.4 by axis.", "VASP then ran DD-RSH-CAM on four of the defect's structures and on the perfect cell, with the atoms held. Those are the states that were stable in r²SCAN or might become so, and the hybrid hasn't tested any other charge. The valence-band top is the perfect cell's highest level, moved by r²SCAN's step from its k-point to the true top, and the gap of 13.2 eV is DD-RSH-CAM's by our DFT code. DD-RSH-CAM's share of exact exchange falls from 100% at short range to 45% at long range, which is the inverse of the crystal's electronic permittivity, and is half way between at 0.3 Å.", "Only its likeliest places were calculated, so a lower one may have been missed. Only the nearest neighbours are listed, so longer bonds may be left out.", "In our tests on seven alkali halides, DD-RSH-CAM's gap was within 0.45 eV of the measured one in five, and 0.8 and 1.3 eV too wide in the two fluorides. So this gap may be too wide, and levels may lie nearer one edge or both than is given.", "The remaining notes are on the crystal's structure and ground state.", "The gap of a halide in r²SCAN is typically 25 to 35% too narrow, by our tests."], "caution": "Some of these results are doubtful; see the notes after them.", "values": {"host_band_gap_eV": 13.22, "stable_charges": [2, 0], "further_charges_may_be_stable": true, "transition_levels": [{"charges": "+2/0", "above_valence_band_eV": 11.2, "below_conduction_band_eV": 2.03}]}, "structure": {"cell": {"a": 4.124, "b": 14.477, "c": 5.819}, "sites": [["Ba", "4a", 0, 0.148, 0], ["Mg", "4a", 0, 0.4141, 0.0366], ["F", "4a", 0, 0.079, 0.5453], ["F", "4a", 0, 0.3039, 0.2337], ["F", "4a", 0, 0.333, 0.772], ["F", "4a", 0, 0.4753, 0.3462]], "relaxed_in": "r²SCAN", "starting_structure": "a measured one from the Crystallography Open Database"}, "ground_state": {"method": "r²SCAN", "program": "our DFT code", "energy_above_hull_meV_per_atom": 4, "magnetic_order": "none"}, "notes_on_the_results": {"notes": ["As the Fermi level rises through the gap, the defect's charge goes from +2 to 0. (+2/0) lies 11.20 eV above the valence-band top and 2.03 eV below the conduction-band bottom. It takes more than one electron at once (negative U), and there the charge +1 lies 0.42 eV higher. No negative state was found to be stable in the gap.", "Counting from the valence-band top, the study from r²SCAN's energies, in HSE06's gap of 9.3 eV, has (+2/+1) at 7.95 eV; (+1/0) unsettled at 8.89 eV. That puts (+2/+1) 1.37 eV below HSE06's conduction-band bottom. That study's energy at a charge of +1 isn't plain r²SCAN's, whose self-interaction tends to spread a carrier. The trapped electron's energy is taken from its orbital, as calculated in the same structure without that carrier.", "At a charge of +2, it has 6 F at 1.94 to 2.25 Å. At a charge of 0, it has 4 F at 1.95 to 2.14 Å, and one F atom has moved 1.3 Å away from it.", "With self-interaction taken out, the study in r²SCAN traps an electron 1.37 eV from the conduction-band bottom, at a charge of +1. Methods can differ by half an eV or more on such a carrier, even on one structure.", "No run was made at a negative charge, since the search stops where PBEsol shows no level of the defect's own for more electrons, so such a state isn't ruled out."]}, "run_times": {"this_property": ["Our DFT code, r²SCAN DFPT permittivity and Born charges with their ground state (12 atoms, 48 k-points, further k-points of its own for the field's response): 16 s on 4 vCPUs (Intel Xeon 6975P-C).", "Our DFT code, RPA@r²SCAN dielectric matrix at one q-point with its ground state (12 atoms, 6 k-points, 725 empty bands, 150 eV screening cutoff): 21 s on 16 vCPUs (AMD EPYC).", "Our DFT code, DD-RSH-CAM single point (12 atoms, 36 k-points): 37 s on 16 vCPUs (AMD EPYC).", "Our DFT code, DD-RSH-CAM's screened stand-in single point with band energies (12 atoms, 36 k-points, bands at 3 k-points): 48 s on 16 vCPUs (AMD EPYC).", "Our DFT code, r²SCAN single point (12 atoms, 48 k-points): 9 s on 4 vCPUs (AMD EPYC).", "Our DFT code, HSE06 single point with band energies (12 atoms, 36 k-points, bands at 3 k-points): 46 s on 16 vCPUs (AMD EPYC).", "Our DFT code, r²SCAN single point with band energies (12 atoms, 135 k-points, bands at 4 k-points): 18 s on 4 vCPUs (AMD EPYC).", "Our DFT code, r²SCAN DFPT Γ-point phonons, permittivity and Born charges with their ground state (12 atoms, 48 k-points, further k-points of its own for the field's response): 18 s on 16 vCPUs (AMD EPYC).", "pydefect, finite-size charge corrections, 20 runs: 2 to 4 s each on 4 vCPUs, summing to 57 s.", "Its runs, timed or not, include those on the perfect crystal, and the semilocal search for the defect's structures."]}}